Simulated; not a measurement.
{"formula": "Ag2Zn3F8", "space_group": "C2/m", "property": "Seebeck coefficient against doping and temperature", "of": {"carriers": "electrons"}, "method": {"name": "Boltzmann equation at a constant relaxation time, on r²SCAN's bands with spin–orbit coupling", "program": "The DFT code and BoltzTraP2 26.3.1", "known_error": "In our only tests with gaps over 1 eV in r²SCAN, on three oxides and TiCoSb, whose gaps reach 2.2 eV, it fell short of all 14 measured coefficients, typically by a third."}, "notes": ["BoltzTraP2 interpolated the bands from 156 k-points that symmetry leaves distinct, and misses further points near the edges by about 1 meV.", "Each mass is that of one parabolic band with as many electrons and the same conductivity or Seebeck coefficient.", "The values without an axis are for grains of all orientations side by side. In so low a symmetry the axes are the conductivity's principal ones, which are found anew at each doping and temperature.", "While one sign of carrier conducts, the coefficient depends on how the relaxation time changes with energy, and not on its length. The second set of values has scattering in proportion to the density of states, which in doped crystals missed measurements by more, nearly always falling short, and sometimes had the wrong sign.", "The highest power factor is sought among the dopings of 10¹⁷ to 10²¹ per cm³ that give the coefficient the carriers' own sign, and leave the Fermi level within 0.5 eV of the gap.", "Doping only moves the Fermi level in the static crystal's bands, which is crude at 10²¹ per cm³. Phonon drag and polarons are left out, and whether the crystal can be so doped or so heated isn't calculated.", "The remaining notes are on the crystal's structure and ground state.", "r²SCAN puts Cu's and Ag's filled d levels too high, so such a compound's gap is typically 1 to 2 eV too narrow, and can close."], "caution": "Some of these results are doubtful; see the notes after them.", "structure": {"cell": {"a": 10.942, "b": 6.244, "c": 5.277, "beta": 92.03}, "sites": [["Ag", "4i", 0.2786, 0, 0.9839], ["Zn", "2a", 0, 0, 0], ["Zn", "4h", 0, 0.2585, 0.5], ["F", "4i", 0.0974, 0, 0.6749], ["F", "4i", 0.3969, 0, 0.3633], ["F", "8j", 0.0988, 0.223, 0.1886]], "relaxed_in": "r²SCAN", "starting_structure": "a calculated one from the Alexandria database"}, "values": {"net_doping_per_cm3": [1e+18, 1e+19, 1e+20, 1e+21], "seebeck_coefficient_microvolt_per_K": {"300 K": [-404, -213, -68, null], "600 K": [-494, -298, -124, null], "900 K": [-547, -350, -166, null]}, "seebeck_coefficient_with_scattering_by_density_of_states_microvolt_per_K": {"300 K": [-355, -171, -45, null], "600 K": [-446, -253, -89, null], "900 K": [-499, -303, -125, null]}, "seebeck_coefficient_by_axis_microvolt_per_K": {"best conducting": {"300 K": [-404, -213, -68, null], "600 K": [-494, -298, -124, null], "900 K": [-547, -350, -166, null]}, "second": {"300 K": [-404, -213, -68, null], "600 K": [-494, -298, -124, null], "900 K": [-547, -350, -166, null]}, "third": {"300 K": [-404, -213, -68, null], "600 K": [-494, -298, -124, null], "900 K": [-547, -350, -166, null]}}, "conductivity_over_relaxation_time_1e18_per_ohm_m_s": {"300 K": [0.056, 0.56, 5.4, null], "600 K": [0.055, 0.55, 5.4, null], "900 K": [0.054, 0.54, 5.3, null]}, "conductivity_over_relaxation_time_by_axis_1e18_per_ohm_m_s": {"best conducting": {"300 K": [0.059, 0.59, 5.7, null], "600 K": [0.058, 0.58, 5.7, null], "900 K": [0.057, 0.57, 5.6, null]}, "second": {"300 K": [0.055, 0.55, 5.3, null], "600 K": [0.054, 0.54, 5.3, null], "900 K": [0.053, 0.53, 5.2, null]}, "third": {"300 K": [0.053, 0.53, 5.2, null], "600 K": [0.052, 0.52, 5.1, null], "900 K": [0.052, 0.51, 5.1, null]}}, "fermi_level_above_the_conduction_band_bottom_eV": {"300 K": [-0.06, 0.01, 0.15, null], "600 K": [-0.17, -0.04, 0.14, null], "900 K": [-0.3, -0.11, 0.11, null]}, "conductivity_mass_in_electron_masses": {"300 K": [0.5, 0.51, 0.52, null], "600 K": [0.51, 0.51, 0.53, null], "900 K": [0.52, 0.52, 0.53, null]}, "seebeck_mass_in_electron_masses": {"300 K": [0.5, 0.5, 0.5, null], "600 K": [0.5, 0.5, 0.51, null], "900 K": [0.5, 0.5, 0.51, null]}, "highest_power_factor_over_relaxation_time_1e10_W_per_m_K2_s": {"300 K": 3.0, "600 K": 8.2, "900 K": 15}, "doping_at_that_power_factor_per_cm3": {"300 K": 3e+19, "600 K": 9e+19, "900 K": 2e+20}, "seebeck_coefficient_at_that_power_factor_microvolt_per_K": {"300 K": -130, "600 K": -131, "900 K": -134}, "gap_of_these_bands_eV": 1.99}, "ground_state": {"method": "r²SCAN", "program": "dft", "energy_above_hull_meV_per_atom": 57, "magnetic_order": "none"}, "notes_on_the_results": {"notes": ["The bands have a gap of 1.99 eV, against a gap of 2.05 eV without spin–orbit coupling.", "Within 0.3 eV of their bottom, the conduction bands have minima at Γ (one valley).", "A null Seebeck coefficient at one doping is where the Fermi level would lie over 0.5 eV beyond the gap, which wasn't calculated."]}, "run_times": {"this_property": ["r²SCAN+SOC single point with band energies, 3 runs (13 atoms, 50 k-points): from 10 s (bands at 67 k-points) to 14 s (bands at 42 k-points) on 16 vCPUs (AMD EPYC), summing to 38 s.", "BoltzTraP2, band interpolation and Boltzmann transport (13 atoms, 10 bands, 156 irreducible k-points): 8 s on 4 vCPUs (AMD EPYC).", "BoltzTraP2, band interpolation and search for valleys (13 atoms, 10 bands, 156 irreducible k-points): 4 s on 4 vCPUs (AMD EPYC).", "Together these used 11 vCPU-minutes."]}}